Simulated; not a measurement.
{"series": "Rh(EtCp)(chd)* → Rh(cyclo[C(CHCH3)CHCHCHCH])(chd)* + H* (EtCp is ethylcyclopentadienyl, C7H9) (chd is 1,3-cyclohexadiene, C6H8) on Rh(211)", "what_changes": "the layer that covers the face", "about": "These values are gathered from the members' own records, and the series may have further members that aren't given here. A pair of members is compared in the methods that have both. The methods disagree on it if two put it in opposite orders, each by more than any stated margin, and it's otherwise too close to tell if one is within that margin. Signs are counted likewise. A percentage is null where the mean size is within the margin. Agreement between methods doesn't show that they're right.", "quantities": [{"quantity": "the top above the free molecule, in eV", "methods_and_checks": ["Plane-wave PAW DFT. rev-vdW-DF2 made the structures and vibrations, from starts that learned potentials proposed, and r²SCAN+rVV10, optB88-vdW and RPBE are single points on those structures. optB88-vdW is close kin to rev-vdW-DF2, so their agreement shows little. RPBE has no dispersion, so it binds large fragments too weakly, to the slab and to each other. A star marks what is adsorbed. Energies are electronic, with no zero-point energy unless they say so. PET-MAD ran with D3 dispersion. A covered cell keeps its whole layer, and no barrier to getting through that is counted. Against 15 barriers of small molecules on Ru, Rh, Ir and NiAl, derived from measurements (three are those of functionals that match molecular beams, one of them RPBE), the mean absolute error was 0.41 eV (46% of the mean size) in rev-vdW-DF2, 0.50 (55%) in r²SCAN+rVV10, 0.35 (39%) in optB88-vdW and 0.16 (18%) in RPBE. On average rev-vdW-DF2 put the 7 from the gas 0.56 eV (77%) too low, the 5 splittings on the surface 0.29 eV (31%) too low and the 3 recombinations 0.28 eV (22%) too high. In rev-vdW-DF2, 29 differences between them of over 0.2 eV (0.87 on average) were 58% off, and 86% had the right sign. So rev-vdW-DF2 missed our pass mark (0.2 eV and 25%, with differences under 50% off and 85% right in sign). RPBE met it. Trends between faces are barely tested. No measured case had a halogen, a precursor or a large ligand, or was on Mo or a silicide. That check is of clean faces. Among spectators only two values were checked, water's binding among O on Ru and CO's barrier to burning among O on Rh (with 0.44 of a layer, against the measured 0.5), and the mean absolute error was 0.18 eV (20% of the mean size) in rev-vdW-DF2, 0.33 (37%) in r²SCAN+rVV10, 0.18 (21%) in optB88-vdW and 0.27 (30%) in RPBE. These are too few for a pass."], "members": [{"member": "none", "rev-vdW-DF2": -2.89, "r²SCAN+rVV10": -3.52, "optB88-vdW": -2.75, "RPBE": 0.43}, {"member": "(EtCp)*, 2 in the cell, or 1.1 a nm² (EtCp is ethylcyclopentadienyl, C7H9)", "note": "Its own record lists doubts.", "rev-vdW-DF2": -2.57, "r²SCAN+rVV10": -3.17, "optB88-vdW": -2.54, "RPBE": 0.9}, {"member": "CO*, 13 in the cell, or 7.3 a nm²", "note": "Its own record lists doubts.", "rev-vdW-DF2": -2.01, "r²SCAN+rVV10": -2.6, "optB88-vdW": -2.04, "RPBE": 2.07}, {"member": "NH*, 14 in the cell, or 7.9 a nm²", "note": "Its own record lists doubts.", "rev-vdW-DF2": 0.44, "r²SCAN+rVV10": 0.2, "optB88-vdW": 0.26, "RPBE": 1.81}, {"member": "O*, 14 in the cell, or 7.9 a nm²", "note": "Its own record lists doubts. ", "rev-vdW-DF2": -0.59, "r²SCAN+rVV10": -1.1, "optB88-vdW": -0.61, "RPBE": 2.6}, {"member": "H*, 20 in the cell, or 11.2 a nm²", "note": "Its own record lists doubts.", "rev-vdW-DF2": -2.32, "r²SCAN+rVV10": -3.07, "optB88-vdW": -2.06, "RPBE": 1.1}], "agreement": {"margin": 0.05, "all methods but RPBE": {"on_each_member's_sign": {"agree": 6, "disagree": 0}, "on_each_pair's_order": {"agree": 14, "disagree": 0, "too_close_to_tell": 1}}, "all methods": {"on_each_member's_sign": {"agree": 1, "disagree": 5}, "on_each_pair's_order": {"agree": 12, "disagree": 2, "too_close_to_tell": 1}}, "r²SCAN+rVV10 against rev-vdW-DF2": {"on_each_member's_sign": {"agree": 6, "disagree": 0}, "on_each_pair's_order": {"agree": 15, "disagree": 0}, "mean_difference": -0.553, "mean_absolute_difference_as_percent_of_the_mean_size": 30.7, "mean_absolute_difference_in_changes_between_members_as_percent_of_their_mean_size": 12.8}, "optB88-vdW against rev-vdW-DF2": {"on_each_member's_sign": {"agree": 6, "disagree": 0}, "on_each_pair's_order": {"agree": 14, "disagree": 0, "too_close_to_tell": 1}, "mean_difference": 0.0333, "mean_absolute_difference_as_percent_of_the_mean_size": 6.1, "mean_absolute_difference_in_changes_between_members_as_percent_of_their_mean_size": 12.1}, "RPBE against rev-vdW-DF2": {"on_each_member's_sign": {"agree": 1, "disagree": 5}, "on_each_pair's_order": {"agree": 13, "disagree": 2}, "mean_difference": 3.14, "mean_absolute_difference_as_percent_of_the_mean_size": 174.2, "mean_absolute_difference_in_changes_between_members_as_percent_of_their_mean_size": 63.3}}}]}